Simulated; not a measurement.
{"formula": "Ca2Ge", "space_group": "Pnma", "property": "self-trapping of a carrier as a small polaron", "of": {"carrier": "hole"}, "method": {"name": "r²SCAN supercell at one k-point, searched from several distortions in PBEsol, with the carrier's self-interaction avoided by taking its energy from an orbital of the distorted, neutral cell and its forces from a run with a twentieth of it", "program": "VASP 6.6.1, with our DFT code for the permittivities", "known_error": "In 34 cases in oxides and halides, of which only three were free holes, it agreed with measurement on whether a carrier traps itself."}, "notes": ["The supercell has 48 atoms, and its images lie 11.8 Å apart. In that cell, at one mean-value k-point, away from Γ, VASP relaxed three starting distortions with PBEsol, in which none bound the hole, and then the likeliest of them with r²SCAN. In r²SCAN, at that k-point, the undistorted cell's highest filled orbital is 67% on Ge and 33% on Ca, counting only what lies within spheres about the atoms.", "A starting distortion around a single atom was calculated for Ge and Ca."], "caution": "Some of these results are doubtful; see the notes after them.", "structure": {"cell": {"a": 7.654, "b": 4.832, "c": 9.015}, "sites": [["Ca", "4c", 0.0188, 0.25, 0.1768], ["Ca", "4c", 0.1531, 0.25, 0.5757], ["Ge", "4c", 0.2536, 0.25, 0.8966]], "relaxed_in": "r²SCAN", "starting_structure": "a calculated one from the Materials Project"}, "values": {"trapping_energy_eV": 0.0}, "ground_state": {"method": "r²SCAN", "program": "our DFT code", "energy_above_hull_meV_per_atom": 0, "magnetic_order": "none"}, "notes_on_the_results": {"notes": ["No self-trapped hole was found. From the likeliest starting structure it spread too far to count as localised in both functionals, even when the forces that it exerts on the atoms were artificially increased. So the trapping energy is given as 0. A large polaron, wider than the cell, isn't ruled out.", "Another form of this crystal is 1 meV per atom lower, so this one may be unstable to a distortion that this supercell can't hold.", "The remaining notes are on the crystal's structure and ground state.", "At its size, the gap in r²SCAN is typically 20 to 40% too narrow, by our tests, and can be under half the real one."]}, "run_times": {"this_property": ["Our DFT code, r²SCAN single point (12 atoms, 45 k-points): 9 s on 4 vCPUs (AMD EPYC).", "Our DFT code, r²SCAN DFPT Γ-point phonons, permittivity and Born charges with their ground state (12 atoms, 120 k-points, further k-points of its own for the field's response): 1.8 min on 16 vCPUs (AMD EPYC)."]}}